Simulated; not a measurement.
{"formula": "Y12MgCu6", "space_group": "Im-3", "property": "relaxed structure and formation energy", "method": {"name": "r²SCAN", "program": "dft", "known_error": "On alloys and other crystals with few anions or none in our tests, it missed measured formation enthalpies by 0.05 eV per atom and volumes by 1.5% on average. Its competing phases and elements may have used any of our builds. Put on one zero, their energies agreed within 0.13 meV per atom in nine of ten, but about one magnetic run in fifty ended in another state."}, "notes": ["A learned potential took the relaxation's first steps, and DFT finished it. No distortion of lower symmetry was looked for, except any that an order of spins or orbitals brings, so the crystal may be unstable against one.", "The hull is built from a list of measured and predicted phases of these elements, in the same method. Most of those were relaxed by a learned potential and then loosely by DFT, which in a few left the potential's cell as it was.", "In our tests the cohesive energies of 22 transition metals missed by 0.4 eV per atom on average, and a compound carries its elements' errors in proportion.", "The states at the Fermi level are averaged over about 0.1 eV.", "The formation energy is relative to hcp Y (ferromagnetic in r²SCAN, unlike the real metal; the moments lower that metal by about 40 meV per Y atom), hcp Mg and fcc Cu.", "Our list of phases has no other structure of this formula, so none was compared."], "structure": {"cell": {"a": 9.924}, "sites": [["Y", "24g", 0, 0.1882, 0.2993], ["Mg", "2a", 0, 0, 0], ["Cu", "12e", 0.1221, 0, 0.5]], "relaxed_in": "r²SCAN", "before_relaxation": {"source": "a calculated one from the Alexandria database", "space_group": "Im-3", "cell": {"a": 9.934}, "sites": [["Y", "24g", 0, 0.1885, 0.2975], ["Mg", "2a", 0, 0, 0], ["Cu", "12e", 0.1232, 0, 0.5]]}}, "values": {"formation_energy_eV_per_atom": -0.148, "energy_above_hull_meV_per_atom": 17, "cohesive_energy_eV_per_atom": 4.07, "band_gap_eV": 0.0, "states_at_fermi_level_per_eV_per_atom": 0.54, "unenhanced_sommerfeld_coefficient_mJ_per_K2_per_mol_of_atoms": 1.28, "density_g_per_cm3": 5.0, "volume_Å3_per_atom": 25.72, "magnetic_order": "none", "dimensions_of_bonding": 3, "is_polar": false, "nearest_neighbours_Å": {"Cu–Cu": 2.42, "Y–Cu": 2.74, "Y–Mg": 3.51}, "neighbours": {"Y": "4 Cu (1 at 2.74, 2 at 2.99 and 1 at 3.56 Å), 1 Mg at 3.51 Å and 9 Y (8 at 3.68 and 1 at 3.74 Å)", "Mg": "12 Y at 3.51 Å [icosahedron]", "Cu": "1 Cu at 2.42 Å and 8 Y (2 at 2.74, 4 at 2.99 and 2 at 3.56 Å)"}, "lowest_mixture_of_other_formulas": [{"formula": "YCu", "space_group": "Pnma", "share_of_atoms": 0.632, "formation_energy_eV_per_atom": -0.242, "structure_is_from": "the Materials Project"}, {"formula": "Y", "share_of_atoms": 0.263}, {"formula": "YMg", "space_group": "Pm-3m", "share_of_atoms": 0.105, "formation_energy_eV_per_atom": -0.112, "structure_is_by_analogy": true}], "energy_above_that_mixture_meV_per_atom": 17}, "notes_on_the_results": {"notes": ["The relaxed crystal is itself among the listed phases, one from Alexandria.", "No lower state came from starting with parallel spins."]}, "run_times": {"relaxation_and_ground_state": ["The learned potential PET-MAD, first guess at the structure, which DFT may not use (19 atoms): 16 s on 4 vCPUs (AMD EPYC).", "r²SCAN single point, 4 runs (19 atoms): from 7 s (4×4×4 k-mesh, light settings) to 15 s (3×3×3 k-mesh, spin-polarised) on 4 vCPUs (AMD EPYC), summing to 46 s.", "r²SCAN single point (19 atoms, 6×6×6 k-mesh): 14 s on 16 vCPUs (Intel Xeon).", "r²SCAN relaxation (19 atoms, 5×5×5 k-mesh, 4 steps): 16 s on 16 vCPUs (Intel Xeon).", "r²SCAN single point with band energies (19 atoms, 5×5×5 k-mesh, bands at 35 k-points): 19 s on 16 vCPUs (Intel Xeon).", "Together these used 17 vCPU-minutes."]}}